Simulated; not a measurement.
{"film": "amorphous In–Ga oxide (In:Ga = 1:5)", "defect": "a doubly ionised oxygen vacancy", "series": "Oxygen vacancies in whole cells of amorphous In–Ga–Zn oxides, from film to film", "method": "Plane-wave PAW DFT in our DFT code, at the one k-point (¼, ¼, ¼) and at the film's own fixed lattice. r²SCAN found the structures, with the middle of a smooth cutoff at 330 eV in the searches and then at 540 eV. HSE06, DD-PBE0 and HISS are single points at those structures, at 510 eV. DD-PBE0 has 1/ε∞ = 0.298 of exact exchange, by the film's calculated ε∞, and HISS is a double range-separated hybrid. An even number of electrons was relaxed without spin, and then tested for a lower magnetic state in r²SCAN, but not in the hybrids. \"HSE06, relaxed\" has each structure converged again in HSE06. The search alone was at the k-point (½, ½, ½). A site is named by the metals about its O in the perfect film. A vacancy's site is the O's place that is left over when all O are matched to those by the least movement. The vacancy was relaxed at every O, and again with each near O halfway into it. Further starts came from a learned potential, which relaxed nine hard shakes at every O, and annealed the 16 lowest sites for 16 ps at up to 900 K. The neutral vacancy was relaxed at every O and about the lowest ionised forms, with metals drawn together, but had no anneal of its own, which may raise the level. A neutral form counts only if it keeps its electrons, though one that gives them to the conduction band may lie lower. A minimum or a hop wasn't kept if its atoms that move over 0.5 Å (16 or more, for a neutral form) form a chain across the cell, and so join their own images. A glass can relax for good when it's disturbed. So at low or limiting minima the defect was undone and the film relaxed, and any gain of over 0.05 eV was added back there, and at each minimum that is nearer to that film than to the first. That test can miss a gain, so a low site may still owe some of its depth to one. It can also find a gain that a form hadn't taken, which puts that form too high. A vacancy's O was put back in its own place and in other holes, 24 of them for the lowest sites. A minimum's chain across the cell was counted from the first film. But once the search had ended, up to two refused minima of charge +2 were tested further, if they lay over 0.05 eV under the lowest and had no chain as counted from a film that had relaxed for good. Each was kept if it stayed that low after more tests for a gain, and also after allowing for its change against plain vacancies in a cell four times as large. A gain that those tests found was also added back at any kept minimum that is nearer to its film than to every earlier one. The table's energies are r²SCAN single points at 540 eV on the search's structures. An O's lowest minimum may also be one that the search for hops came upon, and the low sites were searched hardest. The cell's lowest were relaxed again at 540 eV. A linear fit of ours, of the hybrids' energies to interatomic distances, then picked any further minima of charge +2 that a hybrid might put under the lowest, and up to three of those were converged too. One was passed over if it lay in another relaxed film, or if its own or a neighbour's undoing showed a gain in r²SCAN, or by that fit one of over half its depth in a hybrid. No value is the fit's. A formation energy has the Fermi level at the same method's conduction edge, with the atoms at rest, counts O from ½O₂ and H from ½H₂, and has Kumagai and Oba's correction for a charge's images, as the mean over the cell's converged structures at that charge. The level is the Fermi level at which the lowest forms that were found at the two charges tie, wherever they lie in the cell. It's counted from that edge, so one in the gap is negative. Lengths, charges and harmonic wavenumbers are r²SCAN's. In, Ga and Zn count as bonded to O within 2.65, 2.35 and 2.5 Å, and to H within 2.45, 2.2 and 2.25. A bond to O is broken or made if it passes that by 0.15 Å on both sides.", "film's_making": "The film is modelled by 8 cubic, periodic and stoichiometric cells of 180 atoms, with no surface and no hydrogen of their own. A learned potential cooled each from a melt, at 10 K/ps from 1,900 to 700 K, at no pressure. r²SCAN relaxed the cells to zero pressure, though a cube keeps a shear stress of about 1 GPa, and aged them: it put a vacancy (neutral, and +2) or a proton at each O, or a hydride beside each metal atom, relaxed, undid that and relaxed again, and kept any form that was over 0.04 eV lower with no O–O or metal–metal bond. A wider search can still find lower ones. A sputtered or ALD film isn't made so, and its structure may differ.", "known_errors": "In six cells of different compositions, r²SCAN's search for the ionised vacancy went on with more starts at every O, about 65% more hops and a longer anneal at 1,000 K, which lowered the lowest site in two, by 0.05 and 0.15 eV (2 and 10% of the long-range barrier). None of those cells was of lowered density. A minimum that is nearer to several relaxed films than to the first takes the greatest of their gains, which may be too much. At the search's own sites every method takes r²SCAN's gain, which the lowest has in about a third of the cells. Some of a site's depth in a hybrid may be a gain of the film's that r²SCAN lacks. The remaining tests were of defects at single sites in such films. Forms in five compositions were relaxed again in cells eight times as large, in r²SCAN at the lower cutoff and with no new search. Some bare vacancies then gave their electrons to the band, and fell by 0.4 to 1.5 eV (30% of r²SCAN's gap or more), so the small cell can hold forms that a film wouldn't. They were all three neutral ones whose filled level lay within 0.3 eV of the conduction edge, three of 13 from there to 0.7, and seven of nine at +1 within 0.6, but none of 13 deeper forms. With electrons kept at the defect, 39 levels moved by 0.05 eV (root mean square; 4% of that gap), and 81 formation energies by 0.06, but 20 others, in which more than five atoms move over 0.5 Å, by 0.18 (15%). At the same structures, 16 r²SCAN levels differed in VASP by 0.04 eV, and 40 formation energies by 0.07 (root mean squares; 3 and 5% of the gap). From each method's conduction edge, 29 levels lay on average 0.57 eV higher in r²SCAN than in the RPA with G₀W₀'s edge, and 0.40 higher in HSE06 (19 and 14% of G₀W₀'s gap). DD-PBE0's and HISS's differed from the RPA's by 2 and 5% of it (root mean squares), though their gaps are 17% wider.", "lab_check": "We found no measured thermodynamic level or formation energy of this defect in an amorphous film, so those and their trends with composition are unchecked. In crystalline ZnO, each method makes the vacancy deep, with no stable +1 charge, as is observed. Its filled level's depth there was 32% (1.0 eV) less than its absorption peak's energy in HSE06, which misses our bar of 0.8 eV, and 9 to 11% less in DD-PBE0 and HISS. With no bar set, 53 neutral vacancies' filled levels in amorphous InGaZnO₄ were compared with the mean optical depths of states in two sorts of transistor, which were put down to vacancies only by comparison with DFT. On average HSE06's were 17 and 31% too shallow, DD-PBE0's 36 and 13% too deep, and HISS's within 15%. HSE06's gap of amorphous InGaZnO₄ is 21% under measured ones, and DD-PBE0's and HISS's are 8 to 9% over.", "cell": {"name": "cell 2", "atoms": "In12 Ga60 O108", "side_Å": 12.98, "film's_density_g/cm³": 5.5, "defects_per_cm³": "5e+20"}, "table_in_r²SCAN": {"columns": "the O that was taken out and its metals; after a plain relaxation, the O whose place is vacant, the furthest move of an atom in Å and the energy; and the energy of the lowest minimum that was found with the first O's place vacant. Energies are in eV, over the table's lowest.", "rows": ["72 Ga3 72 1.0 0.52 0.23", "73 InGa3 73 0.7 2.42 2.42", "74 Ga3 74 1.1 1.17 1.09", "75 Ga3 75 1.2 0.91 0.89", "76 Ga3 76 1.0 2.84 2.84", "77 Ga3 77 1.0 0.60 0.47", "78 InGa2 87 2.6 0.36 0.85", "79 InGa2 79 0.9 0.95 0.95", "80 InGa2 80 1.5 1.87 1.42", "81 InGa2 81 0.9 1.85 1.50", "82 InGa2 79 1.6 1.28 1.71", "83 Ga3 83 1.0 1.70 0.51", "84 In2Ga2 84 1.0 2.03 2.03", "85 Ga3 85 1.2 2.00 1.76", "86 Ga3 86 1.1 2.41 2.06", "87 Ga3 87 0.9 0.36 0.00", "88 Ga3 88 1.1 1.50 1.50", "89 InGa2 150 3.1 2.15 3.97", "90 InGa2 90 0.9 2.76 2.76", "91 Ga3 91 0.8 2.73 2.64", "92 Ga3 92 1.4 2.54 2.54", "93 Ga3 93 1.2 2.56 2.56", "94 Ga4 94 0.4 2.43 2.43", "95 Ga3 95 1.6 1.04 1.04", "96 Ga3 96 1.0 1.14 1.01", "97 Ga3 97 0.7 2.90 2.90", "98 Ga3 98 1.0 0.88 0.28", "99 Ga3 99 0.9 2.21 2.21", "100 Ga3 100 1.1 2.70 2.13", "101 Ga3 147 1.7 3.04 none", "102 InGa2 102 0.8 1.96 1.95", "103 InGa2 103 0.7 2.23 1.97", "104 InGa2 104 0.5 3.31 3.31", "105 Ga3 105 0.9 1.95 0.68", "106 In2Ga2 106 1.1 2.05 2.05", "107 Ga3 107 1.3 2.68 2.68", "108 In2Ga 108 1.4 1.88 1.88", "109 Ga3 109 0.6 2.40 2.40", "110 Ga3 110 1.2 1.53 1.53", "111 InGa2 111 1.5 2.11 2.11", "112 InGa2 112 1.6 1.35 1.28", "113 Ga3 87 1.7 0.36 1.50", "114 Ga3 114 0.6 2.26 1.79", "115 InGa3 115 1.2 1.47 0.80", "116 Ga3 116 0.8 3.20 3.00", "117 Ga3 117 1.4 1.64 1.64", "118 Ga3 118 0.8 1.43 0.80", "119 In2Ga 119 1.1 1.11 0.59", "120 Ga3 72 1.7 0.85 1.13", "121 InGa2 130 1.9 1.60 3.46", "122 In2Ga2 153 1.5 1.80 1.79", "123 Ga3 123 1.0 1.29 1.29", "124 Ga3 74 1.5 1.59 1.98", "125 Ga3 125 0.6 2.82 2.57", "126 Ga3 170 1.6 2.42 none", "127 Ga3 127 1.1 1.91 1.91", "128 InGa2 128 1.3 1.52 1.31", "129 InGa2 129 1.0 2.55 2.50", "130 In2Ga2 130 0.9 1.91 1.60", "131 Ga3 131 0.9 2.65 2.65", "132 Ga3 132 1.0 1.10 1.10", "133 In2Ga 133 0.5 2.98 2.98", "134 InGa2 134 1.2 1.14 0.15", "135 InGa3 135 0.7 1.17 1.17", "136 Ga3 136 1.2 1.40 1.40", "137 InGa2 137 0.9 0.36 0.27", "138 In2Ga2 138 0.5 3.50 3.17", "139 Ga3 139 0.9 3.92 3.92", "140 InGa2 140 1.0 2.37 2.31", "141 InGa2 141 1.1 1.71 1.49", "142 InGa3 142 0.5 2.37 1.74", "143 In2Ga2 143 0.5 2.50 2.50", "144 Ga3 144 1.0 1.14 1.08", "145 Ga3 145 1.2 1.64 0.30", "146 InGa2 146 0.6 2.85 2.85", "147 InGa2 147 1.0 2.53 1.91", "148 InGa2 148 1.5 2.72 2.72", "149 In2Ga 149 0.6 3.40 3.40", "150 InGa2 150 1.6 2.15 2.15", "151 InGa2 151 1.0 3.13 3.13", "152 In2Ga2 152 0.9 1.49 1.49", "153 In2Ga 153 0.8 1.80 1.80", "154 Ga4 154 0.7 1.89 1.56", "155 In2Ga2 155 0.5 2.62 2.62", "156 In2Ga 156 0.5 2.18 1.88", "157 Ga3 157 1.2 1.35 1.35", "158 InGa2 158 0.8 2.24 2.01", "159 Ga3 74 1.7 1.65 2.07", "160 Ga3 160 0.8 1.57 0.24", "161 Ga3 161 0.9 1.28 0.90", "162 Ga3 162 1.5 2.10 1.92", "163 InGa3 163 1.1 0.67 0.67", "164 Ga3 164 0.8 1.88 1.88", "165 InGa2 165 1.2 2.31 2.31", "166 InGa2 166 1.1 2.05 2.05", "167 InGa2 167 0.8 2.92 2.81", "168 Ga3 168 1.1 1.78 1.78", "169 Ga3 77 2.2 1.03 1.14", "170 Ga3 122 2.1 1.97 2.42", "171 In2Ga2 171 1.2 2.02 1.72", "172 Ga3 172 0.7 3.42 3.42", "173 In3Ga 173 0.9 2.70 2.56", "174 InGa2 174 0.9 2.26 2.26", "175 InGa2 175 1.3 3.30 3.30", "176 Ga3 176 1.0 2.46 2.46", "177 InGa2 177 0.4 2.63 2.55", "178 Ga3 178 1.4 1.61 1.61", "179 Ga3 179 1.3 1.13 1.00"], "after_a_plain_relaxation": {"mean_eV": 1.96, "standard_deviation_eV": 0.77, "mean_by_metals_eV": {"InGa3": "1.62 at 5 sites", "Ga3": "1.84 at 54 sites", "InGa2": "2.08 at 31 sites", "In2Ga2": "2.21 at 9 sites", "In2Ga": "2.22 at 6 sites"}}}, "cell's_gap_eV": {"r²SCAN": 2.07, "HSE06": 3.18, "DD-PBE0": 4.38, "HISS": 4.22, "HSE06, relaxed": 3.21}, "lowest_at_charge_+2": [{"site": "O 87 (Ga3)", "its_metals_in_the_perfect_film_(and_how_many_O_each_has)": "Ga at 1.85 Å (4 O), Ga at 1.90 Å (5 O), Ga at 1.96 Å (5 O)", "film's_change": {"furthest_move": "Ga by 1.29 Å", "move_over_0.5_Å": "5 Ga and 5 O", "bonds_broken": "6 Ga–O", "bonds_made": "7 Ga–O"}, "atoms_within_3.5_Å_xyz": "O -1.47 0.80 0.20; Ga -1.13 -0.55 1.47; Ga 1.47 -1.33 -0.11; O 0.36 -1.70 1.34; Ga -1.92 -0.03 -1.38; O 2.48 0.15 -0.08; O 1.28 -1.06 -1.97; O -1.36 -1.78 -1.30; O -0.39 0.38 2.85; O -1.03 0.75 -2.78; Ga -1.58 2.59 0.61; O -2.63 -1.53 1.09; O 1.86 2.60 0.79; O 1.68 1.97 -2.06; Ga 2.49 0.33 -2.29; O -0.59 3.33 -0.74", "formation_energy_eV": {"r²SCAN": 2.66, "HSE06": 3.01, "DD-PBE0": 4.08, "HISS": 4.11, "HSE06, relaxed": 3.06}}, {"site": "O 87 (Ga3)", "its_metals_in_the_perfect_film_(and_how_many_O_each_has)": "Ga at 1.85 Å (4 O), Ga at 1.90 Å (5 O), Ga at 1.96 Å (5 O)", "film's_change": {"furthest_move": "Ga by 1.40 Å", "move_over_0.5_Å": "5 Ga and 7 O", "bonds_broken": "1 In–O and 6 Ga–O", "bonds_made": "8 Ga–O"}, "atoms_within_3.5_Å_xyz": "O -1.45 0.76 0.21; Ga -1.02 -0.62 1.44; Ga -1.90 -0.05 -1.38; O 2.40 -0.06 0.18; O 0.33 -1.92 1.58; O -1.37 -1.80 -1.35; Ga 2.11 -1.48 1.17; O -0.27 0.36 2.83; O 1.49 -1.24 -2.27; Ga -1.49 2.57 0.59; O -0.98 0.61 -2.85; O -2.58 -1.55 1.08; O 1.84 2.55 0.68; O 1.66 1.78 -2.14; O -0.57 3.23 -0.84", "formation_energy_eV": {"r²SCAN": 2.74, "HSE06": 3.01, "DD-PBE0": 4.05, "HISS": 4.02, "HSE06, relaxed": 3.05}}, {"site": "O 160 (Ga3)", "its_metals_in_the_perfect_film_(and_how_many_O_each_has)": "Ga at 1.86 Å (4 O), Ga at 1.88 Å (5 O), Ga at 2.10 Å (5 O)", "film's_change": {"furthest_move": "O by 1.80 Å", "move_over_0.5_Å": "6 O and 6 Ga", "bonds_broken": "6 Ga–O", "bonds_made": "1 In–O and 7 Ga–O"}, "atoms_within_3.5_Å_xyz": "O -0.54 -0.13 -1.75; Ga 1.04 -1.05 -1.55; O -1.77 -0.91 0.94; O 1.69 1.42 0.62; Ga -0.63 -0.49 2.30; Ga 0.53 2.36 -0.61; Ga 2.33 -0.18 1.19; O 1.09 -1.11 2.26; O 2.49 -1.16 -0.39; O -0.92 1.31 2.28; O -1.20 2.55 -0.27; In -2.44 1.28 0.76; Ga -2.29 -0.83 -1.57; O 0.88 2.12 -2.40; O -1.99 -2.57 -0.97", "formation_energy_eV": {"r²SCAN": 2.9, "HSE06": 3.03, "DD-PBE0": 4.01, "HISS": 3.8, "HSE06, relaxed": 3.08}}], "lowest_at_charge_0,_from_228_starts": [{"site": "O 153 (In2Ga)", "trapped_electrons": {"of_the_highest_filled_level": "In with 4 O has 24% (and gains 0.68 e), In with 5 O has 15% (and gains 0.42 e)", "closest_of_those_metals": "In–In at 2.80 Å, against 3.19 in the perfect film"}, "film's_change": {"furthest_move": "O by 0.35 Å", "bonds_made": "1 Ga–O"}, "atoms_within_3.5_Å_xyz": "In -1.40 -0.89 -0.55; In 0.96 -1.47 0.85; O 1.13 1.66 0.79; Ga 0.98 1.64 -1.06; O -2.68 0.79 0.21; O 1.76 0.40 -2.17; O 0.57 -2.41 -1.38; O 0.62 -0.52 2.88; Ga 0.76 1.31 2.62; Ga 2.01 -1.38 -1.90; O 2.82 -1.32 -0.22; O -0.16 1.92 -2.50; O -2.07 -0.37 -2.58; O -2.57 -1.38 1.90", "formation_energy_eV": {"r²SCAN": 3.07, "HSE06": 2.81, "DD-PBE0": 2.9, "HISS": 3.21, "HSE06, relaxed": 2.81}}, {"site": "O 119 (In2Ga)", "trapped_electrons": {"of_the_highest_filled_level": "In with 4 O has 23% (and gains 0.70 e), Ga with 4 O has 19% (and gains 0.50 e)", "closest_of_those_metals": "In–Ga at 2.64 Å, against 3.42 in the perfect film"}, "film's_change": {"furthest_move": "In by 0.60 Å", "move_over_0.5_Å": "1 In", "bonds_broken": "1 In–O"}, "atoms_within_3.5_Å_xyz": "In -1.33 -0.54 0.09; Ga 1.20 -0.88 0.77; O 2.46 -0.34 -0.61; O 1.80 0.89 1.58; In 0.30 2.41 1.03; O -0.61 1.11 2.37; O 0.45 0.16 -2.84; O -2.61 0.96 -0.86; O 0.78 2.79 -1.00; O -1.85 -1.43 -2.00; Ga 1.97 -0.94 -2.25; O -1.69 -2.31 1.35; O 0.83 -1.27 2.81; O 1.84 -2.64 0.89; O -3.02 0.01 1.63; Ga 0.83 1.96 -2.70", "formation_energy_eV": {"r²SCAN": 3.22, "HSE06": 2.98, "DD-PBE0": 3.06, "HISS": 3.34, "HSE06, relaxed": 2.97}}], "level_(+2/0)_from_the_conduction_edge_eV": {"r²SCAN": 0.2, "HSE06": -0.1, "DD-PBE0": -0.55, "HISS": -0.29, "HSE06, relaxed": -0.12}, "methods_agree_on_its_sign": false, "notes": ["The defect was undone at 75 minima of charge +2, and the film gained under 0.05 eV at each."], "run_times": ["rough r²SCAN relaxations of a search, in our DFT code, 138 runs (179 to 180 atoms): 123 to 2,136 s each on 4 vCPUs (AMD EPYC, Intel Xeon).", "relaxations with a learned potential, and not DFT, 2 runs (179 atoms): 89 to 104 s each on one shared H100.", "anneals by molecular dynamics, and relaxations with a learned potential, and not DFT, 2 runs (179 atoms): 194 to 334 s each on one shared H100.", "r²SCAN single points at the search's sites, with the search for lower states, in our DFT code, 7 runs (179 atoms): 87 to 117 s each on one H100.", "r²SCAN relaxation and single point, in our DFT code, 9 runs (179 to 180 atoms): 179 to 414 s each on 8 vCPUs (AMD EPYC, Intel Xeon).", "single points in HSE06, DD-PBE0, HISS, with the search for lower states, in our DFT code, 16 runs (179 to 180 atoms): 39 to 87 s each on one H100.", "HSE06 relaxation and single point, in our DFT code, 9 runs (179 to 180 atoms): 21 to 32 s each on one H100.", "single points in r²SCAN, HSE06, DD-PBE0, HISS, with the search for lower states, in our DFT code (180 atoms): 142 s on one H100.", "single points in HSE06, with the search for lower states, in our DFT code (180 atoms): 39 s on one H100.", "the whole cell's rough r²SCAN force constants, by finite differences, in our DFT code, 13 runs (179 atoms): 135 to 273 s each on one H100.", "r²SCAN saddle search and single point, in our DFT code, 8 runs (179 atoms): 424 to 1,207 s each on 8 vCPUs (Intel Xeon).", "HSE06 saddle search and single point, in our DFT code, 7 runs (179 atoms): 30 to 42 s each on one H100.", "single points in HSE06, DD-PBE0, HISS, with the search for lower states, in our DFT code (179 atoms): 768 s on 16 vCPUs (AMD EPYC).", "HSE06 saddle search and single point, in our DFT code (179 atoms): 710 s on 16 vCPUs (AMD EPYC).", "the whole cell's rough r²SCAN force constants, by finite differences, in our DFT code (179 atoms): 10,198 s on 4 vCPUs (AMD EPYC).", "the molecule O₂ in each method, in our DFT code (2 atoms): 52 s on one H200."]}